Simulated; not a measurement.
{"formula": "Ti2GeSi", "space_group": "P2_1/m", "property": "optical response and colour of a metal", "method": {"name": "r²SCAN", "program": "dft", "known_error": "In our tests on 21 metals, its reflectance near 633 nm missed the measured one by 4 percentage points in the median, but by 19 to 28 in copper, TiN and AuAl₂, and in an earlier test by 38 in VN."}, "notes": ["The spectrum is that of independent particles, without local fields or spin–orbit coupling. The free electrons' damping isn't calculated, but taken as 0.1 eV. The transitions between bands are smeared by 0.1 eV, and their lifetimes, which would smooth peaks and dips, are left out.", "A reflectance is a flat surface's at normal incidence, and the colour is that of its mirror reflection in daylight. They and ε are means over polarisations. The film is free-standing and has that mean ε, and the sunlight is AM1.5G. The sphere is far smaller than the wavelength, and a value for a range is a mean over photon energy.", "The lowest plasmon is taken as the first energy at which ε₁ rises through zero with an ε₂ under 2, or under 5 if that zero is sharp. The strongest peak of energy loss can lie far higher. Over 8 eV ε₁ often grazes zero, so the plasmon can be many eV wide, and another zero could have counted. Its energy hasn't been tested against measurement."], "values": {"unscreened_plasma_energy_of_free_electrons_eV": 2.31, "least_unscreened_plasma_energy_over_polarisations_eV": 2.17, "polarisation_of_plasmon_and_onset": "in the direction in which the crystal conducts best", "lowest_plasmon_eV": 18.59, "interband_onset_eV": null, "reflectance_percent": {"450 nm": 43, "550 nm": 49, "633 nm": 52, "650 nm": 52}, "permittivity_at_633_nm": {"ε1": 0.99, "ε2": 19}, "interband_ε2": {"0.5 eV": 77, "0.75 eV": 49, "1 eV": 35, "1.25 eV": 31, "1.5 eV": 25, "2 eV": 18, "3 eV": 11, "5 eV": 13}, "colour_CIELAB": {"L*": 75, "a*": 0, "b*": 6, "C*": 6}, "sunlight_absorbed_by_an_opaque_piece_percent": 46, "daylight_through_a_10_nm_film_percent": 27, "width_of_hyperbolic_range_eV": 0.0, "absorption_of_a_small_sphere_in_water_um2_per_um3": {"400 to 700 nm": 16, "700 to 1350 nm": 5.2}, "mean_interband_ε2_from_800_to_2500_nm": 40}, "structure": {"cell": {"a": 5.04, "b": 3.675, "c": 6.623, "beta": 90.23}, "sites": [["Ti", "2e", 0.126, 0.25, 0.1672], ["Ti", "2e", 0.3637, 0.25, 0.6872], ["Ge", "2e", 0.8379, 0.25, 0.5505], ["Si", "2e", 0.6421, 0.25, 0.043]], "relaxed_in": "r²SCAN", "starting_structure": "an ordered model of a disordered alloy, made by putting other elements into a structure from the Materials Project or the Crystallography Open Database and relaxing it with the learned potential PET-OMat"}, "ground_state": {"method": "r²SCAN", "program": "dft", "energy_above_hull_meV_per_atom": 15, "magnetic_order": "none"}, "notes_on_the_results": {"notes": ["The free electrons' plasma energy is 2.31 eV (2.4 along b, 2.3 at 45° from a and 2.2 at 45° from c). The plasmon is given for light polarised in the direction in which the crystal conducts best. That polarisation's ε₁ first rises through zero at 0.23 eV, but with an ε₂ of 149 that is too damped to count as a plasmon. The lowest zero that is sharp, or has little loss, is the plasmon at 18.59 eV.", "For light polarised in the direction in which the crystal conducts best, the ε₂ of the transitions between bands is already over 1 at 0.3 eV, the lowest energy that is looked at, so no onset is given. A clear window, in which it stays under 1 just above the plasmon, is looked for only where the plasmon lies under 5 eV.", "At 633 nm, by axis, ε is −0.62 + 16i along a, 1.2 + 21i along c and 2.4 + 19i along b. Depending on the polarisation, the reflectance runs from 51 to 53%, a contrast of 2 points.", "The absorption of a small sphere of it in water has no strong, clear peak between 0.5 and 5 eV, but rises to 34 μm² per μm³ by 5 eV. The sphere's plasmon needs ε₁ near −3.5 and a small ε₂.", "From 5.00 eV to 6.23 eV, ε₁ is negative for one polarisation and positive for another, and that is the widest of several such stretches. But to count as hyperbolic it has to be larger in size than ε₂ in both, and no such range is 0.05 eV wide. Within that stretch it comes nearest at 5.64 eV, where ε is −1.9 + 12i along b and 1.9 + 12i at 9° from a."]}, "run_times": {"this_property": ["r²SCAN single point with independent-particle optics (8 atoms, 480 k-points, 58 empty bands): 29 min on 4 vCPUs (AMD EPYC)."]}}